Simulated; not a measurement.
{"formula": "SbBO3", "space_group": "P-1", "property": "Mössbauer parameters", "of": {"nucleus": "121Sb"}, "method": {"name": "r²SCAN+rVV10", "program": "dft", "known_error": "In our tests its isomer shifts missed 16 measured ones by 0.5 mm/s on average, and its quadrupole couplings missed 83 measured ones of various elements, three of them Sb's, by 10% in the median."}, "notes": ["The parameters are for atoms at rest. Velocities are for the γ ray of 37.13 keV. The coupling is eQVzz, for the ground level's tabulated quadrupole moment Q of −543 mb (Stone, IAEA, INDC(NDS)-0833, 2021).", "The isomer shift is against InSb, from the density at the nucleus by a straight line that is fitted to the measured shifts of 16 sites. In our tests that line put InSb itself at +0.47 mm/s, and not at zero. How well it ranks similar crystals hasn't been tested.", "Spin–orbit coupling is left out, which can move the gradients at and beside Sb. In our tests it moved some heavy elements' by next to nothing, and Bi's in Bi₂Se₃ by over half.", "The remaining notes are on the crystal's structure and ground state.", "The gap in r²SCAN+rVV10 is typically 20 to 30% too narrow, by our tests."], "caution": "The crystal's structure or ground state is in some doubt; see the notes after the results.", "values": {"sites": {"Sb": {"isomer_shift_mm_per_s": -4.87, "quadrupole_coupling_mm_per_s": 15.7, "Vzz_1e21_V_per_m2": -35.8, "asymmetry": 0.14, "Vzz_axis": "at 53° to its shortest bond (to O)"}}}, "structure": {"cell": {"a": 4.61, "b": 4.759, "c": 6.175, "alpha": 78.75, "beta": 77.83, "gamma": 85.78}, "sites": [["Sb", "2i", 0.1022, 0.2489, 0.2445], ["B", "2i", 0.4905, 0.2547, 0.788], ["O", "2i", 0.2353, 0.3738, 0.9069], ["O", "2i", 0.2718, 0.5789, 0.3206], ["O", "2i", 0.4984, 0.9716, 0.7763]], "relaxed_in": "r²SCAN+rVV10", "starting_structure": "a calculated one from the Alexandria database"}, "ground_state": {"method": "r²SCAN+rVV10", "program": "dft", "energy_above_hull_meV_per_atom": 54, "magnetic_order": "none"}, "notes_on_the_results": {"notes": ["By Löwdin's projections, Sb's valence shell holds 1.71 s and 1.77 p electrons, of which the p orbital along the axis of Vzz holds 0.79 electrons, and the two across it 0.49 each on average. These counts move charge from anions to cations, so they compare only between sites with like neighbours, and to about 0.03 electron. In our tests such counts followed large changes of a gradient, but not always those of about 10%. In a few test crystals an s electron was worth about −19 mm/s of shift, and a p electron +1.", "The remaining notes are on the crystal's structure and ground state.", "Started from a learned potential's guess instead, DFT relaxes the crystal into another form, with space group P-1 and 13.53 Å³ per atom, which is 4 meV per atom lower.", "Another structure of this formula, one built by analogy with a form of BiBO₃, in space group P2_1/c, lies 20 meV per atom below the crystal."]}, "run_times": {"this_property": ["r²SCAN+rVV10 single point with electric field gradients (10 atoms, 320 k-points): 6 s on 16 vCPUs (AMD EPYC).", "r²SCAN+rVV10 single point (10 atoms, 320 k-points): 9 s on 16 vCPUs (AMD EPYC).", "Together these used 4.0 vCPU-minutes."]}}